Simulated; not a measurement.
{"material": "amorphous SiO₂/largely crystalline HfO₂ with an oxide layer of 75% B and 25% In", "family": "dipole layers between amorphous silica and largely crystalline hafnia", "design": {"dopant": "B", "codopant": "In", "share": 25}, "added_cations_1e14_per_cm2": {"B": 5.44, "In": 1.81}, "method": "Learned potentials made this structure. NEP89 quenched the two films, and PET-MAD relaxed them, and then, with every mass set to 25 u, melted the middle of the stack at 5000 K, held it at 3200 K for 4.5 ps, cooled it to 1400 K in 9 ps and then to 100 K, and relaxed it. r²SCAN at 500 eV (PAW, Γ point, dipole correction) then relaxed it for up to 12 steps, towards 0.12 eV/Å. Atoms tagged 0 stayed where the potentials put them, and those tagged 2 moved as one body. The undoped stacks' and crystalline oxides' values were calculated beforehand in the DFT code, with the same PAW files. A threshold shift is the vacuum step of a blank, which is the same stack with a layer of HfO₂, less this stack's.", "check_against_measurements": "This method missed its check: for six elements, differences between mean shifts were 0.32 V off, where 0.25 was allowed and predicting no change gives 0.44. That supports a large change's direction, and not its size. The other quantities are unchecked. No measured shift was compared for B. No measured shift was compared for In.", "limits": "There is no silicon channel, gate metal or fixed charge, and the layer was put at the interface by hand. The potentials have no explicit long-range electrostatics. PET-MAD's energies favour large dipoles more than r²SCAN's do, so it probably exaggerates differences between layers. The slab's free faces can set its gap. The melt's height is fixed by an assumed volume for each oxide, which the added thickness mostly repeats.", "note": "This is one small glass. Its step scatters from glass to glass by 0.6 to 1.2 V, depending on the layer, so only the mean of many is a prediction. A state's shares are as the DFT code divides it among the atoms, and another division would give other shares.", "zero_of_the_shifts": "The blank only adds HfO₂ to HfO₂, which should shift nothing, yet its vacuum step lies 0.26 ± 0.05 V from that of the stack with no layer, for an unknown cause. So the zero of these shifts is unsure by about that much, and those from the blank were mostly more negative than the measured ones. This layer's mean shift is negative from the blank and positive from the stack with no layer, so the calculation doesn't show which way it moves a threshold.", "threshold_shift_of_all_cells_V": {"mean": -0.153, "standard_error": 0.076, "cells": 126, "mean_from_the_stack_with_no_layer": 0.111}, "r2SCAN": {"vacuum_step_hafnia_less_silica_eV": -0.628, "slab_gap_eV": 3.311, "highest_filled_state_shares": {"Si": 0.0, "O": 0.95, "Hf": 0.05, "In": 0.0, "B": 0.0}, "lowest_empty_state_shares": {"Si": 0.08, "O": 0.55, "Hf": 0.01, "In": 0.33, "B": 0.03}, "threshold_shift_V": -1.304, "largest_force_left_eV_per_angstrom": 0.104, "dopants": {"B": {"effective_coordination_number": 2.89, "oxygen_bond_angstrom": 1.367, "share_of_its_oxygens_on_Si": 0.12, "share_of_its_oxygens_on_Hf": 0.76}, "In": {"effective_coordination_number": 4.01, "oxygen_bond_angstrom": 2.076, "share_of_its_oxygens_on_Si": 0.5, "share_of_its_oxygens_on_Hf": 0.25}}, "Si_O_Si_bridges": 45, "oxygens_on_one_Si": 6, "O_O_bonds": 0}, "structure_from_the_learned_potentials": {"cell_angstrom": [10.5, 10.5, 29.0], "elements": "Si O O O O Si Si O O O Si O Si O O Si Si O Si Si O O O O O O O Si O O Si O O O O O O O Si O Si Si O O Si O Si O O O O Si O O O O Si O O O Si O O Si O O Si O O Si Si Si O Hf Hf O O O O O O O O Hf O Hf O O O O O Hf O Hf O Hf O O O O O Hf Hf O O Hf Hf O O O O O Hf Hf O O O O Hf Hf O O O O Hf Hf O O O O Hf Hf O O Hf Hf O Hf Hf O O O Hf O In O B B O B O O O B O In O O B B O O O O", "tags": "00000101101101110010101010110010110000110110010101101101111000011010010022122212111111222121212112212111221211122211112212211211122222211221221111111111111111111111", "positions_angstrom": [[2.89, 8.423, 5.971], [7.888, 6.806, 6.319], [8.286, 2.009, 7.297], [9.665, 8.575, 5.823], [4.387, 8.602, 5.395], [8.585, 2.111, 12.659], [6.776, 9.222, 8.852], [4.296, 3.632, 9.848], [0.362, 5.446, 12.331], [8.072, 8.752, 7.988], [0.828, 8.998, 11.283], [8.702, 4.716, 10.856], [1.938, 3.24, 7.038], [7.833, 10.465, 9.598], [8.569, 6.292, 12.917], [8.16, 5.899, 9.866], [1.843, 8.073, 8.512], [3.144, 2.26, 6.558], [8.764, 7.681, 12.057], [1.388, 6.0, 6.512], [5.905, 1.96, 10.755], [4.971, 0.527, 5.805], [2.726, 6.679, 12.459], [1.742, 9.541, 5.613], [6.577, 6.032, 9.804], [8.966, 5.626, 8.507], [8.724, 7.314, 10.48], [9.34, 4.964, 12.311], [0.643, 9.047, 7.97], [0.4, 2.81, 6.733], [9.305, 0.654, 9.99], [2.182, 4.626, 6.275], [3.507, 3.358, 17.845], [9.088, 3.618, 13.163], [7.006, 9.18, 5.56], [5.868, 2.868, 6.25], [1.496, 6.551, 8.044], [10.315, 5.756, 6.215], [3.194, 8.202, 12.85], [6.003, 8.738, 10.177], [8.16, 8.385, 6.394], [5.625, 1.625, 12.329], [7.004, 2.13, 13.021], [10.125, 0.452, 6.343], [8.85, 5.644, 6.884], [2.332, 4.238, 11.339], [0.329, 9.528, 6.433], [1.632, 8.189, 10.103], [4.987, 1.571, 8.309], [8.928, 1.807, 11.095], [2.294, 4.666, 14.031], [9.874, 1.693, 7.315], [10.401, 10.168, 10.699], [5.595, 10.479, 12.327], [2.157, 7.042, 5.535], [7.452, 8.594, 12.407], [6.028, 9.059, 11.786], [3.318, 5.901, 9.648], [10.267, 8.238, 12.289], [5.635, 9.435, 7.725], [4.702, 1.822, 6.716], [6.578, 3.609, 8.611], [3.113, 8.473, 7.588], [1.934, 5.245, 12.562], [9.246, 0.994, 13.594], [1.97, 3.516, 8.622], [2.848, 4.342, 9.774], [10.328, 1.296, 8.799], [8.047, 4.34, 6.419], [5.486, 2.672, 9.396], [7.188, 3.207, 7.141], [5.518, 9.542, 6.112], [3.548, 1.9, 21.777], [0.047, 0.43, 23.17], [1.744, 7.092, 17.746], [7.043, 1.899, 21.782], [5.292, 4.387, 23.547], [5.298, 6.828, 23.598], [5.339, 8.234, 19.924], [5.299, 9.636, 23.543], [3.097, 0.922, 18.587], [0.38, 10.296, 14.703], [0.343, 0.935, 18.283], [3.501, 9.519, 19.2], [1.666, 3.388, 15.804], [0.282, 4.593, 19.496], [0.044, 4.427, 21.59], [0.042, 7.151, 21.785], [0.053, 9.678, 21.586], [5.308, 0.1, 19.193], [1.8, 9.634, 23.541], [8.643, 4.827, 15.957], [3.545, 4.428, 21.591], [3.619, 4.496, 19.52], [0.045, 1.902, 21.784], [8.719, 7.393, 17.889], [1.73, 8.738, 19.913], [3.546, 7.148, 21.787], [8.793, 4.387, 23.546], [9.137, 6.957, 15.805], [7.05, 7.147, 21.779], [9.119, 2.089, 18.413], [1.981, 9.571, 15.534], [0.959, 7.643, 15.648], [1.8, 1.575, 23.593], [3.548, 0.429, 23.168], [4.927, 1.913, 18.322], [8.792, 6.831, 23.605], [8.787, 8.341, 19.889], [2.267, 5.634, 16.472], [0.07, 3.462, 17.792], [3.552, 9.673, 21.587], [7.046, 5.681, 23.174], [8.794, 3.017, 22.072], [7.109, 1.604, 18.04], [7.225, 8.693, 17.794], [8.216, 2.834, 16.448], [1.794, 3.263, 19.888], [7.045, 0.432, 23.173], [8.795, 8.267, 22.07], [2.369, 9.136, 17.42], [1.793, 4.383, 23.546], [8.8, 9.64, 23.538], [5.116, 3.049, 19.898], [1.831, 2.224, 17.505], [1.795, 8.264, 22.07], [9.071, 3.325, 19.897], [3.818, 7.588, 18.364], [1.004, 1.648, 13.282], [5.293, 1.58, 23.6], [5.295, 3.019, 22.072], [5.299, 8.265, 22.071], [1.789, 6.826, 23.599], [7.046, 9.677, 21.589], [0.041, 5.679, 23.175], [7.093, 9.725, 19.437], [2.076, 5.794, 19.36], [1.796, 3.017, 22.07], [3.543, 5.679, 23.177], [10.407, 6.212, 18.347], [8.794, 1.58, 23.599], [7.047, 4.425, 21.591], [10.448, 9.723, 19.408], [0.184, 5.349, 15.306], [2.67, 2.361, 14.207], [4.738, 8.051, 12.146], [1.681, 4.784, 15.515], [6.972, 2.322, 16.831], [8.735, 0.41, 19.57], [6.302, 5.13, 13.714], [3.346, 8.667, 14.364], [4.34, 2.217, 13.039], [5.082, 5.861, 19.386], [10.473, 6.75, 15.517], [2.576, 1.0, 15.922], [4.901, 6.155, 10.878], [10.326, 8.637, 17.794], [5.72, 2.482, 16.437], [4.805, 7.141, 19.204], [0.1, 0.828, 13.862], [5.583, 5.291, 12.699], [7.965, 5.496, 17.57], [2.148, 9.289, 12.215], [6.981, 4.971, 14.768]]}, "structure_after_r2SCAN": {"cell_angstrom": [10.5, 10.5, 29.0], "elements": "Si O O O O Si Si O O O Si O Si O O Si Si O Si Si O O O O O O O Si O O Si O O O O O O O Si O Si Si O O Si O Si O O O O Si O O O O Si O O O Si O O Si O O Si O O Si Si Si O Hf Hf O O O O O O O O Hf O Hf O O O O O Hf O Hf O Hf O O O O O Hf Hf O O Hf Hf O O O O O Hf Hf O O O O Hf Hf O O O O Hf Hf O O O O Hf Hf O O Hf Hf O Hf Hf O O O Hf O In O B B O B O O O B O In O O B B O O O O", "tags": "00000101101101110010101010110010110000110110010101101101111000011010010022122212111111222121212112212111221211122211112212211211122222211221221111111111111111111111", "positions_angstrom": [[2.89, 8.423, 5.971], [7.888, 6.806, 6.319], [8.286, 2.009, 7.297], [9.665, 8.575, 5.823], [4.387, 8.602, 5.395], [8.641, 1.94, 12.689], [6.776, 9.222, 8.852], [4.325, 3.586, 9.898], [0.385, 5.31, 12.408], [8.072, 8.752, 7.988], [0.84, 8.904, 11.304], [8.765, 4.605, 10.838], [1.938, 3.24, 7.038], [7.851, 10.441, 9.604], [8.574, 6.152, 12.899], [8.191, 5.817, 9.893], [1.843, 8.073, 8.512], [3.144, 2.26, 6.558], [8.772, 7.56, 12.082], [1.388, 6.0, 6.512], [5.989, 1.879, 10.708], [4.971, 0.527, 5.805], [2.782, 6.431, 12.43], [1.742, 9.541, 5.613], [6.61, 5.947, 9.855], [8.966, 5.626, 8.507], [8.764, 7.221, 10.502], [9.364, 4.833, 12.313], [0.643, 9.047, 7.97], [0.4, 2.81, 6.733], [9.347, 0.586, 9.99], [2.182, 4.626, 6.275], [3.826, 2.676, 17.6], [9.11, 3.477, 13.184], [7.006, 9.18, 5.56], [5.868, 2.868, 6.25], [1.496, 6.551, 8.044], [10.315, 5.756, 6.215], [3.223, 7.956, 12.828], [6.037, 8.659, 10.148], [8.16, 8.385, 6.394], [5.691, 1.475, 12.26], [7.052, 1.957, 12.99], [10.125, 0.452, 6.343], [8.85, 5.644, 6.884], [2.265, 4.071, 11.278], [0.329, 9.528, 6.433], [1.654, 8.145, 10.099], [4.987, 1.571, 8.309], [9.012, 1.709, 11.13], [2.362, 4.302, 13.942], [9.874, 1.693, 7.315], [10.443, 10.079, 10.671], [5.613, 10.34, 12.259], [2.157, 7.042, 5.535], [7.444, 8.451, 12.412], [6.035, 8.905, 11.762], [3.325, 5.826, 9.657], [10.258, 8.166, 12.3], [5.635, 9.435, 7.725], [4.702, 1.822, 6.716], [6.578, 3.609, 8.611], [3.113, 8.473, 7.588], [1.956, 5.012, 12.567], [9.252, 0.817, 13.649], [1.97, 3.516, 8.622], [2.855, 4.278, 9.776], [10.328, 1.296, 8.799], [8.047, 4.34, 6.419], [5.515, 2.645, 9.401], [7.188, 3.207, 7.141], [5.518, 9.542, 6.112], [3.833, 1.11, 21.524], [0.332, -0.36, 22.918], [1.937, 6.468, 17.678], [7.328, 1.11, 21.529], [5.578, 3.597, 23.294], [5.584, 6.038, 23.345], [5.629, 7.512, 19.671], [5.584, 8.847, 23.291], [3.381, 0.235, 18.373], [0.312, 10.011, 14.801], [0.623, 0.221, 18.062], [3.777, 8.839, 19.01], [1.904, 2.861, 15.671], [0.534, 3.862, 19.275], [0.33, 3.638, 21.337], [0.327, 6.361, 21.532], [0.338, 8.889, 21.333], [5.568, -0.571, 19.06], [2.085, 8.844, 23.288], [8.734, 4.216, 15.745], [3.83, 3.638, 21.339], [3.912, 3.789, 19.275], [0.331, 1.112, 21.531], [8.93, 6.705, 17.722], [1.992, 7.963, 19.671], [3.831, 6.359, 21.535], [9.079, 3.597, 23.293], [9.26, 6.356, 15.645], [7.335, 6.357, 21.526], [9.383, 1.357, 18.155], [1.918, 9.04, 15.492], [1.053, 7.078, 15.316], [2.085, 0.786, 23.341], [3.834, -0.36, 22.916], [5.201, 1.189, 18.081], [9.077, 6.042, 23.352], [9.057, 7.644, 19.656], [2.42, 5.107, 16.343], [0.31, 2.759, 17.587], [3.837, 8.884, 21.334], [7.331, 4.891, 22.921], [9.079, 2.227, 21.82], [7.395, 0.76, 17.729], [7.478, 8.036, 17.577], [8.432, 2.212, 16.252], [2.076, 2.507, 19.596], [7.33, -0.358, 22.92], [9.08, 7.477, 21.817], [2.58, 8.511, 17.258], [2.078, 3.594, 23.293], [9.085, 8.85, 23.285], [5.404, 2.324, 19.65], [2.092, 1.606, 17.366], [2.08, 7.475, 21.817], [9.331, 2.553, 19.662], [4.049, 6.924, 18.147], [1.028, 1.211, 13.22], [5.579, 0.79, 23.347], [5.58, 2.229, 21.819], [5.584, 7.475, 21.818], [2.075, 6.036, 23.347], [7.331, 8.887, 21.336], [0.326, 4.89, 22.923], [7.362, 9.072, 19.208], [2.33, 5.058, 19.18], [2.082, 2.228, 21.817], [3.828, 4.889, 22.924], [10.606, 5.535, 18.249], [9.079, 0.79, 23.346], [7.332, 3.635, 21.338], [10.72, 9.026, 19.189], [0.307, 4.746, 15.249], [2.758, 1.832, 14.088], [4.75, 7.886, 12.087], [1.832, 4.261, 15.388], [7.233, 1.573, 16.578], [9.028, -0.285, 19.366], [6.272, 4.808, 13.702], [3.411, 8.335, 14.347], [4.379, 2.062, 12.911], [5.344, 5.164, 19.082], [10.594, 6.153, 15.342], [2.722, 0.422, 15.751], [4.92, 5.956, 10.9], [10.602, 7.925, 17.574], [5.983, 1.746, 16.188], [5.064, 6.45, 18.938], [0.093, 0.505, 13.905], [5.572, 5.05, 12.691], [8.152, 4.832, 17.409], [2.165, 9.077, 12.267], [6.976, 4.56, 14.719]]}, "run_times": ["melt and quench of 2 cells with the learned potential PET-MAD, 64 runs (164 atoms): 2,029 to 5,369 s each on 4 vCPUs (AMD EPYC, Intel Xeon).", "r²SCAN relaxation, 127 runs (164 atoms): 110 to 740 s each on 16 vCPUs (AMD EPYC, Intel Xeon).", "HSE06 single point, 4 runs (164 atoms): 589 to 679 s each on 16 vCPUs (AMD EPYC)."]}